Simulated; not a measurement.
{"formula": "Mg3HfIr4", "space_group": "P4/mmm", "property": "Bader charges", "method": {"name": "r²SCAN, with Bader's analysis of the density", "program": "our DFT code", "known_error": "In our tests on over 100 crystals, our DFT code's and VASP's mean charges of an element differed by 0.01 e in the median, and by about 0.3 e at most, in perchlorates, where our DFT code's match a calculation with all the electrons."}, "notes": ["A Bader charge is not an oxidation state: in a salt it's usually smaller, and in an alloy it also counts how the atoms share the space.", "Our own script averages the atoms' charges, and gives any maximum of the density on a bond between two like atoms of a non-metal or metalloid to those atoms.", "Electrons between the atoms, as in an electride, count as an atom's unless the density has a maximum there.", "The values leave out spin–orbit coupling."], "structure": {"cell": {"a": 4.428, "c": 6.261}, "sites": [["Mg", "1a", 0, 0, 0], ["Mg", "1b", 0, 0, 0.5], ["Mg", "1c", 0.5, 0.5, 0], ["Hf", "1d", 0.5, 0.5, 0.5], ["Ir", "4i", 0, 0.5, 0.2461]], "relaxed_in": "r²SCAN", "starting_structure": "a calculated one from the Alexandria database"}, "values": {"mean_charges_e": {"Mg": 1.62, "Hf": 1.8, "Ir": -1.66}, "mean_basin_volumes_Å3": {"Mg": 4.8, "Hf": 11.6, "Ir": 24.2}}, "ground_state": {"method": "r²SCAN", "program": "our DFT code", "energy_above_hull_meV_per_atom": 9, "magnetic_order": "none"}, "run_times": {"this_property": ["Our DFT code, r²SCAN single point with Bader charges (8 atoms, 720 k-points): 21 s on 4 vCPUs (AMD EPYC)."]}}